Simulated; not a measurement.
{"formula": "TaSn2", "space_group": "I4/mcm", "property": "orbital make-up of the electronic states", "method": {"name": "r²SCAN, with Löwdin's projections of the states", "program": "our DFT code", "known_error": "In our tests on 61 crystals, our DFT code and VASP agreed within 0.05 eV on a centre and 1 point on a share nine times in ten, but another choice of orbitals often changes a share by 10 to 60% of itself, and typically moves a centre by 0.1 eV, or by 0.3 for an early metal's d and 0.7 for a metal's p."}, "notes": ["Our DFT code projects the states on free atoms' orbitals, made orthogonal by Löwdin's method, and our own script averages over energy, so counts and shares are approximate.", "A shell's centre is the mean energy of the middle 80% of its filled states, over all its element's atoms, and its marks are the means around their 10% and 90% points. Its count includes its share of the bonds, so a formally empty shell has one too.", "Energies are from the Fermi level, and states are counted down to −17 eV. A shell may have gaps between its marks, so its centre is a mean and needn't be a level. Weight in a distant band can pull a mark far out, and the centre too.", "Densities of states are of both spins, and are converged to about 5%, except beside narrow peaks and in dips. Those at the Fermi level are averaged over about 0.1 eV, so beside a steep edge they take in its tail.", "The rest of the states lies in shells that aren't named, such as most elements' outer s, or in no orbital, as between the atoms. Most metals' empty p shells aren't projected on, so their neighbours' counts and shares take in part of that weight.", "These states are calculated without spin–orbit coupling, which would split Sn 5p and Ta 5d.", "The remaining notes are on the crystal's structure and ground state.", "r²SCAN puts grey tin, the reference for Sn, about 0.1 eV per atom too far below white tin, the metal (against the real difference in Mehl et al., arXiv:2010.07168). So a metal's formation energy can be about 0.1 eV too high for each Sn atom, as our fit to measured intermetallics also finds, with a wide scatter. That changes its energy above the hull only where elemental Sn is a competing phase."], "structure": {"cell": {"a": 6.942, "c": 5.551}, "sites": [["Ta", "4a", 0, 0, 0.25], ["Sn", "8h", 0.159, 0.659, 0]], "relaxed_in": "r²SCAN", "starting_structure": "a calculated one from the Alexandria database"}, "values": {"filled_shells": {"Ta 5d": {"electrons_per_atom": 4.1, "centre_eV": -2.12, "lower_mark_eV": -5.7, "upper_mark_eV": -0.5}, "Sn 5s": {"electrons_per_atom": 1.4, "centre_eV": -7.15, "lower_mark_eV": -9.8, "upper_mark_eV": -3.0}, "Sn 5p": {"electrons_per_atom": 2.6, "centre_eV": -2.95, "lower_mark_eV": -7.7, "upper_mark_eV": -0.7}}, "states_at_the_fermi_level_per_eV_per_atom": 0.59, "mean_states_per_eV_per_atom_in_ranges_from_the_fermi_level": {"−1.5 to 0 eV": 0.73, "−0.3 to 0 eV": 0.55, "0 to 0.3 eV": 0.5, "0 to 1.5 eV": 0.45}, "shares_at_the_fermi_level_percent": {"Ta 5d": 54, "Sn 5p": 38, "Sn 5s": 5, "the rest": 4}, "states_at_the_fermi_level_per_eV_per_atom_of_its_element": {"Ta 5d": 0.97, "Sn 5s": 0.041, "Sn 5p": 0.34}}, "ground_state": {"method": "r²SCAN", "program": "our DFT code", "energy_above_hull_meV_per_atom": 81, "magnetic_order": "none"}, "notes_on_the_results": {"notes": ["Within 1.5 eV of the Fermi level the density of states, per eV and atom and averaged over about 0.1 eV, is highest (0.97) at the lower end of that range. Within 1.5 eV of the Fermi level it is lowest (0.36) at +0.35 eV.", "The remaining notes are on the crystal's structure and ground state.", "Another structure of this formula, a measured one (COD 1527604) in space group Fddd, lies 34 meV per atom below the crystal."]}, "run_times": {"this_property": ["Our DFT code, r²SCAN single point with density of states (6 atoms, 8×8×8 k-mesh, 15×15×15 k-mesh for the density of states): 11 s on 16 vCPUs (AMD EPYC)."]}}